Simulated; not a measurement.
{"series": "Loss of NH2Me from MBr3(NH2Me) as a neutral molecule, in the gas", "what_changes": "the central atom, M", "about": "These values are gathered from the members' own records, and the series may have further members that aren't given here. A pair of members is compared in the methods that have both. The methods disagree on it if two put it in opposite orders, each by more than any stated margin, and it's otherwise too close to tell if one is within that margin. Signs are counted likewise. A percentage is null where the mean size is within the margin. Agreement between methods doesn't show that they're right.", "quantities": [{"quantity": "the reaction's enthalpy at 298 K, in kJ/mol", "methods_and_checks": ["Single points, in Gaussian bases, on PBE0-D3(BJ) structures, with shared vibrational and spin–orbit terms. CCSD(T) is in a triple-zeta basis, with MP2's correction to quadruple zeta. A member may never have been made. The check that follows covers only the members that are marked as within it. On 25 measured binding enthalpies of neutral ligands (mostly CO on transition metals, and amines and ethers on group 13), ωB97M-V is off by a mean of 13 kJ/mol (12%), and misses the marks that were set beforehand."], "members": [{"member": "BBr3(NH2Me)", "note": "It's within the check.", "ωB97M-V": 138.8, "PBE0-D3(BJ)": 140.7, "r²SCAN-D4": 131.6, "ωB97M(2)": 141.2, "CCSD(T)": 140.9}, {"member": "AlBr3(NH2Me)", "note": "It's within the check.", "ωB97M-V": 169.4, "PBE0-D3(BJ)": 170.5, "r²SCAN-D4": 168.6, "ωB97M(2)": 170.6, "CCSD(T)": 171.4}, {"member": "GaBr3(NH2Me)", "note": "It's within the check.", "ωB97M-V": 138.7, "PBE0-D3(BJ)": 138.4, "r²SCAN-D4": 138.8, "ωB97M(2)": 142.3, "CCSD(T)": 143.5}, {"member": "InBr3(NH2Me)", "note": "It's within the check.", "ωB97M-V": 128.1, "PBE0-D3(BJ)": 125.5, "r²SCAN-D4": 127.0, "ωB97M(2)": 130.9, "CCSD(T)": 130.6}], "agreement": {"margin": 4.0, "all methods": {"on_each_member's_sign": {"agree": 4, "disagree": 0}, "on_each_pair's_order": {"agree": 5, "disagree": 0, "too_close_to_tell": 1}}, "PBE0-D3(BJ) against ωB97M-V": {"on_each_member's_sign": {"agree": 4, "disagree": 0}, "on_each_pair's_order": {"agree": 5, "disagree": 0, "too_close_to_tell": 1}, "mean_difference": 0.025, "mean_absolute_difference_as_percent_of_the_mean_size": 1.0, "mean_absolute_difference_in_changes_between_members_as_percent_of_their_mean_size": 12.0}, "r²SCAN-D4 against ωB97M-V": {"on_each_member's_sign": {"agree": 4, "disagree": 0}, "on_each_pair's_order": {"agree": 5, "disagree": 0, "too_close_to_tell": 1}, "mean_difference": -2.25, "mean_absolute_difference_as_percent_of_the_mean_size": 1.6, "mean_absolute_difference_in_changes_between_members_as_percent_of_their_mean_size": 17.9}, "ωB97M(2) against ωB97M-V": {"on_each_member's_sign": {"agree": 4, "disagree": 0}, "on_each_pair's_order": {"agree": 5, "disagree": 0, "too_close_to_tell": 1}, "mean_difference": 2.5, "mean_absolute_difference_as_percent_of_the_mean_size": 1.7, "mean_absolute_difference_in_changes_between_members_as_percent_of_their_mean_size": 6.1}, "CCSD(T) against ωB97M-V": {"on_each_member's_sign": {"agree": 4, "disagree": 0}, "on_each_pair's_order": {"agree": 5, "disagree": 0, "too_close_to_tell": 1}, "mean_difference": 2.85, "mean_absolute_difference_as_percent_of_the_mean_size": 2.0, "mean_absolute_difference_in_changes_between_members_as_percent_of_their_mean_size": 7.1}}}, {"quantity": "the length of the bond that breaks, in Å", "methods_and_checks": ["Relaxed in PBE0-D3(BJ), in the DFT code. On 33 measured gas-phase bond lengths, PBE0-D3(BJ) is off by a mean of 0.009 Å (0.5%), and passes the marks that were set beforehand."], "members": [{"member": "BBr3(NH2Me)", "PBE0-D3(BJ)": 1.602}, {"member": "AlBr3(NH2Me)", "PBE0-D3(BJ)": 1.991}, {"member": "GaBr3(NH2Me)", "PBE0-D3(BJ)": 2.055}, {"member": "InBr3(NH2Me)", "PBE0-D3(BJ)": 2.282}]}]}